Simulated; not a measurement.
{"formula": "Ag2HgGeS4", "space_group": "I-42m", "property": "point defect", "of": {"defect": "Sb on Ge's site"}, "method": {"name": "HSE06 supercell at one k-point, with the atoms held where r²SCAN left them after a search in PBEsol, and corrected for its size", "program": "VASP 6.6.1, with our DFT code for the band gap and the permittivities, and pydefect 0.10.1 for the correction"}, "notes": ["Only the nearest neighbours are listed, so longer bonds may be left out.", "The remaining notes are on the crystal's structure and ground state.", "r²SCAN puts Cu's and Ag's filled d levels too high, so such a compound's gap is typically 0.6 to 1.1 eV too narrow, and can close."], "caution": "Some of these results are doubtful; see the notes after them.", "structure": {"cell": {"a": 5.627, "c": 11.701}, "sites": [["Ag", "4d", 0, 0.5, 0.25], ["Hg", "2a", 0, 0, 0], ["Ge", "2b", 0, 0, 0.5], ["S", "8i", 0.2232, 0.2232, 0.3837]], "relaxed_in": "r²SCAN", "starting_structure": "a calculated one from the Alexandria database"}, "values": {"host_band_gap_eV": 1.23, "stable_charges": [1, 0], "further_charges_may_be_stable": true, "transition_levels": [{"charges": "+1/0", "above_valence_band_eV": null, "below_conduction_band_eV": null}]}, "ground_state": {"method": "r²SCAN", "program": "our DFT code", "energy_above_hull_meV_per_atom": 11, "magnetic_order": "none"}, "notes_on_the_results": {"notes": ["Charges from +1 to −1 were calculated, in a supercell of 48 atoms whose images lie 10.6 Å apart. There, at one mean-value k-point, away from Γ, VASP relaxed ten defect structures with PBEsol, and then, with r²SCAN, the best at each charge that the defect held. A relaxation stops, often at its first step in the second functional, once it is predicted to gain under 4 meV more in the first or 8 meV in the second, and that gain is counted. One that runs out of steps may have up to 50 meV left. The size correction (after Kumagai and Oba) uses a static permittivity of 10.2 to 15.4 by axis, from our DFT code's perturbation theory with r²SCAN. That functional gives this crystal a direct gap of only 0.55 eV, so the permittivity is a rough one, from a coarse k-mesh that avoids the points of high symmetry.", "VASP then ran HSE06 on three of the defect's structures and on the perfect cell, with the atoms held. Those are the states that were stable in r²SCAN or might become so, and the hybrid hasn't tested any other charge. The valence-band top is the perfect cell's highest level, moved by r²SCAN's step from its k-point to the true top, and the gap of 1.2 eV is HSE06's by our DFT code. These values leave out spin–orbit coupling, which narrows the ground state's gap by 0.03 eV.", "As the Fermi level rises through the gap, the defect's charge goes from +1 to 0. (+1/0) isn't settled: at a charge of 0, not every starting structure settled in the search for a distortion that traps its electron. It isn't known whether the defect can turn negative.", "Counting from the valence-band top, the study from r²SCAN's energies, in the same gap, has (+1/0) at 1.15 eV.", "At a charge of +1, it has 4 S at 2.38 Å, where Ge had 4 S at 2.24 Å.", "These further numbers aren't settled. By HSE06's own states, at +1, 0 and −1, (+1/0) lies 0.07 eV inside the conduction band.", "The remaining notes are on the crystal's structure and ground state.", "The crystal lies 11 meV per atom above another structure of this formula, one from the Materials Project in space group Pc."], "on_the_method": {"known_error": "Twenty donors' levels were 0.13 eV from measured ones on average, but the eight deeper than 0.1 eV were 0.3 off and the worst 1.2."}}, "run_times": {"this_property": ["Our DFT code, HSE06 single point with band energies (8 atoms, 75 k-points, bands at 3 k-points): 53 s on 16 vCPUs (AMD EPYC).", "Our DFT code, r²SCAN single point with band energies (8 atoms, 5×5×5 k-mesh, bands at 4 k-points): 11 s on 4 vCPUs (AMD EPYC).", "Our DFT code, r²SCAN DFPT permittivity and Born charges with their ground state (8 atoms, 75 k-points): 4.5 min on 4 vCPUs (AMD EPYC).", "Our DFT code, r²SCAN DFPT Γ-point phonons with their ground state (8 atoms, 75 k-points): 8.2 min on 16 vCPUs (AMD EPYC).", "pydefect, finite-size charge corrections, 11 runs: 2 to 3 s each on 4 vCPUs (AMD EPYC), summing to 23 s.", "Its runs, timed or not, include those on the perfect crystal, and the semilocal search for the defect's structures."]}}